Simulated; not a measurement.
{"title": "H• breaking the Ge–Ge back bond of (*Ge)(*GeF)₂GeF, on Ge(110), with one F on each top Ge atom", "sort": "a radical's attack on a back bond", "process": "chemical etching, by neutral molecules or atoms in a vacuum, with no ions, light or solvent", "equation": "(*Ge)(*GeF)₂GeF + H(g) → (*GeF)₂GeHF + *Ge•", "notation": "A star marks an atom that is bound to the rest of the solid, a dot a dangling bond, and (g) one molecule or atom in the gas.", "surface": "Ge(110), with one F on each top Ge atom. It was made from the H-ended face, with F in place of each H.", "molecules": ["H, hydrogen atom"], "series": [{"series": "A radical breaks one of a surface atom's bonds (the surface: Ge(110), with one F on each top Ge atom; the site: 1; the bond: to *Ge (a back bond); the atom's end groups: F; the atom's bonds to the solid: 3; the atom that the radical attacks: the reacting one)", "what_changes": "the etchant", "here": "H"}, {"series": "A radical breaks one of a surface atom's bonds (the etchant: H; the surface: Ge(110), with one F on each top Ge atom; the site: 1; the atom's end groups: F; the atom's bonds to the solid: 3; the atom that the radical attacks: the reacting one; the kind of bond: one to the solid)", "what_changes": "the bond", "here": "to *Ge (a back bond)"}, {"series": "A radical breaks one of a surface atom's bonds (the etchant: H; the atom's end groups: F; the atom's bonds to the solid: 3; the atom that the radical attacks: the reacting one; the kind of bond: one to the solid)", "what_changes": "the surface and its site, and where an atom has unlike bonds the one that breaks", "here": "Ge(110), with one F on each top Ge atom; site 1; (*Ge)(*GeF)₂GeF; bond to *Ge (a back bond)"}, {"series": "A radical breaks one of a surface atom's bonds (the etchant: H; the surface: Ge(110), with one F on each top Ge atom; the site: 1; the atom's end groups at first: F; the atom that the radical attacks: the reacting one; the kind of bond: one to the solid; the earlier steps' gas: F₂)", "what_changes": "the number of earlier steps on that atom, and where an atom has unlike bonds the one that breaks", "here": "0, (*Ge)(*GeF)₂GeF, bond to *Ge (a back bond)"}], "method": {"slab": "The slab was cut from the bulk crystal, with 5 atomic layers and an H-capped back. The lowest layer and its H are held. For this record DFT relaxed all but the 24 held atoms of the slab's 84 (Ge₆₀H₁₂F₁₂), in a periodic cell of 12.00 by 11.31 Å at 90° (1.36 nm²) that is 25 Å high.", "dft": "Plane-wave PAW DFT, with a cutoff of 570 eV (around which the plane waves fade out), a 2×2 mesh of k-points shifted from Γ by 0.5 and 0.5 of a step, Gaussian smearing of 0.01 eV and a dipole correction. Each gas is one molecule in a box, at the same cutoff. Structures were converged on r²SCAN+rVV10's own forces, to 0.03 eV/Å unless a doubt says otherwise, by our optimiser, in which a learned potential only chooses the next point. Each energy is then a single point with a search for lower electronic states, magnetic ones included. The values in HSE06-D3(BJ), rev-vdW-DF2 and RPBE are such single points on r²SCAN+rVV10's structures, and not those methods' own minima or saddles. RPBE has no dispersion term, so can put a state that dispersion binds, as it does a large adsorbed molecule, far too high.", "search": "Paths were searched with the potential PET-MAD (PET-MAD-S 1.6, learned from r²SCAN without spin), with D3(BJ) added. From 1 choice of reacting atoms it relaxed 80 poses with the bonds half made, tried to climb from 2 of them to saddles, and drove the bonds from 10 other starts, and found 10 paths, repeats included. One of the lowest paths was then tried in DFT. A lower path, or another reaction altogether, may exist. Any barrier between the gas and the path's start wasn't searched for in DFT. Beside those counts, a second search from 22 new starts, with another learned potential, offered DFT one further path. Paths that begin after some other reaction were refused. The lowest product was also sought by a second search, from new starts.", "clusters": "A value “on a cluster” is the slab's in HSE06-D3(BJ), plus the named method's less HSE06-D3(BJ)'s on H16FGe7, which is cut from each structure around the reacting atoms, with H on its 15 cut bonds. A gas is its own cluster. Those runs are the DFT code's, all-electron and scalar-relativistic, with the functionals in x2c-TZVPPall with added diffuse functions, and with no counterpoise correction. Whatever the cluster leaves out, such as most of a molecule's binding by dispersion, stays the hybrid's. As a test of the cut, the change from r²SCAN+rVV10 to HSE06-D3(BJ) in the reaction energy differs by 0.06 eV between cluster and slab, or 5% of that value.", "zero_point_terms": "They are harmonic, from the vibrations of 9 atoms at and around the reacting bonds, with all the others held.", "warnings": "The optimiser's points go through the program's interface for dynamics, which can warn of a trajectory's energy whenever the search jumps to an unrelated structure. A real change of electronic state at a given structure shows against its single point, and is then listed as a doubt."}, "known_errors": ["For five abstractions of H from silanes and germane by H or Br atoms in the gas, whose measured activation energies are 0.03 to 0.22 eV, r²SCAN+rVV10 and HSE06-D3(BJ) gave no barrier, and CCSD(T) on r²SCAN+rVV10's paths was 67% too low, so all missed our mark. The highest step of one atom's removal didn't predict the measured activation energies of eight whole etches of Si and SiO₂, and missed our mark. Three of those, all by halogens or their atoms, had a stage for which no path to a stable product was found, and the other five were off by 0.8 eV on average (about 80%).", "In a random 44 steps with a whole barrier, a harder search from another seed moved that by a mean 0.04 eV (3%), and lowered no highest saddle by over 0.05 eV, but in two it found only a barrier 0.3 or 0.5 eV (5 or 48%) higher. Of eight with a partial or stray path, it lowered one by 1.05 eV (75% of those barriers' mean). Of 11 with no barrier, it gave a saddle in one. ", "Energies are electronic ones, extrapolated to no smearing, with no zero-point, thermal or entropy terms and no spin–orbit coupling. They hold for this slab and coverage, and the slab's size wasn't varied for this case."], "doubts": ["Semilocal DFT spreads an unpaired electron too widely, which usually lowers a radical's barriers, and can remove them."], "reacting_bonds": {"mechanism_searched": "The radical binds to the reacting Ge atom, and the bond parts. An attack on the bond's other atom is another step.", "site_and_mechanism": "directly", "bonds_to_form": ["Ge49–H85"], "bonds_to_break": ["Ge49–Ge45"]}, "outcome": "No barrier was found along this path. DFT followed it downhill to the reacted state. It starts 0.09 eV below the reactants apart, with the gas's nearest atom 2.8 Å from one of the surface's.", "values": [{"quantity": "barrier from the path's start to its end", "definition": "No saddle was found, in r²SCAN+rVV10. The other methods didn't test that.", "eV": {"r²SCAN+rVV10": 0.0}}, {"quantity": "reaction energy", "definition": "The energy of the path's end less that of the reactants apart. It's negative where the step releases energy. The product is the minimum in which this path ends, and may not be the lowest.", "eV": {"r²SCAN+rVV10": -1.37, "HSE06-D3(BJ)": -1.19, "rev-vdW-DF2": -1.52, "RPBE": -1.29, "ωB97M-V on a cluster": -1.32}, "agreement": "The slab's 3 methods with dispersion agree on the sign, and span 0.33 eV, or 24% of r²SCAN+rVV10's value. RPBE, without dispersion, has the same sign as r²SCAN+rVV10.", "zero_point_term_to_add_eV": {"r²SCAN+rVV10": 0.19}}], "notes": ["A separate search over sites and conformers found no product of this equation alone that lies more than 0.05 eV below this path's."], "states": {"about": "All of these are r²SCAN+rVV10's, unless a key names another method. An atom's number is its place in the cell, and a bonded neighbour is any atom within about 1.3 times the sum of the covalent radii, which at a saddle can be a mere contact. Energies count from the surface before the step, with any arriving gas far away. Stiff vibrations are the harmonic ones above 1300 cm⁻¹, of the atoms around the reacting bonds alone. Bader's charges are left out where their basins were doubtful, and on a slab with covalent bonds between like atoms, where their signs can mislead. Löwdin's are on another scale, and are too positive by the electrons that their orbitals miss, as their mean shows. Atoms' moments are Hirshfeld's. A slab's gap and edges are those of the whole thin slab at its k-points, surface states and underside included, so they aren't the material's own. Those points omit Γ, so they can overstate even the slab's gap, and serve only to compare states. The dipole is the whole cell's, and is positive where its positive end is on top.", "in_order": [{"state": "the surface before the step", "is": "a minimum", "lengths_Å": {"Ge49–Ge45": 2.45}, "bonded_neighbours_Å": {"Ge45": "Ge28 2.45, Ge37 2.45, Ge39 2.45, Ge49 2.45", "Ge49": "F73 1.73, Ge57 2.43, Ge55 2.43, Ge45 2.45"}, "loewdin_charges_e": {"Ge45": -0.01, "Ge49": 0.57, "mean of all atoms": 0.03}, "gap_eV": {"r²SCAN+rVV10": 2.06, "HSE06-D3(BJ)": 2.45}, "band_edges_from_the_vacuum_eV": {"r²SCAN+rVV10": {"highest_filled": -7.53, "lowest_empty": -5.47}, "HSE06-D3(BJ)": {"highest_filled": -7.82, "lowest_empty": -5.37}}, "dipole_e_Å": -1.92}, {"state": "the arriving gas", "is": "an atom of H", "bonded_neighbours_Å": {"H85": "none"}, "loewdin_charges_e": {"H85": 0.0, "mean of all atoms": 0.0}, "moments_muB": {"molecule": 1.0, "H85": 1.0}}, {"state": "the path's start", "is": "no minimum, but the point from which DFT's free relaxation began, as the potential's search placed it", "energy_eV": -0.09, "lengths_Å": {"Ge49–H85": 3.22, "Ge49–Ge45": 2.46}}, {"state": "the path's end", "is": "a minimum", "energy_eV": -1.37, "lengths_Å": {"Ge49–H85": 1.52, "Ge49–Ge45": 3.79}, "stiff_vibrations_per_cm": [2137], "bonded_neighbours_Å": {"Ge45": "Ge37 2.45, Ge39 2.45, Ge28 2.45", "Ge49": "H85 1.52, F73 1.76, Ge55 2.44, Ge57 2.44", "H85": "Ge49 1.52"}, "loewdin_charges_e": {"Ge45": 0.06, "Ge49": 0.68, "H85": 0.03, "mean of all atoms": 0.03}, "moments_muB": {"cell": 1.0, "Ge45": 0.47}, "gap_eV": {"r²SCAN+rVV10": 0.88, "HSE06-D3(BJ)": 1.23}, "dipole_e_Å": -1.6}]}, "structures": {"about": "Positions in Å of the reacting groups and the atoms that hold them, with the vacuum along +z. The minima and saddles are r²SCAN+rVV10's. The slab is periodic in its plane, so two bonded atoms may be printed a cell apart.", "the path's start": "Ge28 6.00 1.41 11.22; Ge37 4.00 -1.41 13.23; Ge39 8.00 -1.41 13.23; Ge45 6.00 0.01 13.22; Ge49 6.00 1.43 15.23; Ge55 4.00 2.81 15.23; Ge57 8.00 2.81 15.23; F73 5.99 0.29 16.55; H85 5.95 2.45 18.29", "the path's end": "Ge28 6.00 1.41 11.21; Ge37 4.02 -1.43 13.26; Ge39 7.98 -1.43 13.26; Ge45 6.00 0.01 13.22; Ge49 6.00 2.16 16.35; Ge55 3.96 2.97 15.28; Ge57 8.04 2.97 15.28; F73 6.00 0.44 15.99; H85 6.00 2.28 17.87"}, "run_times": ["r²SCAN+rVV10 relaxation, with the learned potential PET-MAD choosing the steps, 6 runs (84 to 85 atoms): 72 to 1,706 s each on 16 vCPUs (AMD EPYC, Intel Xeon).", "r²SCAN+rVV10 single point, with a search for lower electronic states, 8 runs (84 to 85 atoms): 165 to 939 s each on 16 vCPUs (AMD EPYC, Intel Xeon).", "search for the step's paths with the learned potential PET-MAD and D3(BJ) (85 atoms): 339 s on 16 vCPUs (Intel Xeon).", "starts for a second search with the learned potential PET-MAD and D3(BJ) (85 atoms): 98 s on 8 vCPUs (Intel Xeon).", "searches for saddles and their ends with a learned potential, and not DFT (85 atoms): 10 s on one shared H100.", "single points on a second search's paths with the learned potential PET-MAD and D3(BJ) (85 atoms): 41 s on 4 vCPUs (Intel Xeon).", "r²SCAN+rVV10 relaxation of a molecule in the DFT code, with the learned potential PET-MAD choosing the steps (1 atoms): 28 s on 8 vCPUs (AMD EPYC).", "r²SCAN+rVV10 single point of a molecule in the DFT code, with a search for lower electronic states (1 atoms): 33 s on 8 vCPUs (AMD EPYC).", "r²SCAN+rVV10 search for saddles and their ends in the DFT code, with the learned potential PET-MAD choosing the steps (85 atoms): 3,078 s on 16 vCPUs (Intel Xeon).", "search for the lowest product with the learned potential PET-MAD and D3(BJ) (85 atoms): 110 s on 16 vCPUs (Intel Xeon).", "first guesses at the step's saddles with the learned potential PET-MAD and D3(BJ) (85 atoms): 158 s on 16 vCPUs (AMD EPYC).", "relaxations with a learned potential, and not DFT (85 atoms): 15 s on one shared H100.", "checks of the proposed structures with the learned potential PET-MAD and D3(BJ) (85 atoms): 31 s on 8 vCPUs (AMD EPYC).", "rev-vdW-DF2 single point of a molecule in the DFT code, with a search for lower electronic states (1 atoms): 14 s on 8 vCPUs (AMD EPYC).", "RPBE single point of a molecule in the DFT code, with a search for lower electronic states (1 atoms): 9 s on 8 vCPUs (AMD EPYC).", "HSE06-D3(BJ) single point of a molecule in the DFT code, with a search for lower electronic states (1 atoms): 10 s on 8 vCPUs (AMD EPYC).", "rev-vdW-DF2 single point, with a search for lower electronic states, 2 runs (84 to 85 atoms): 173 to 190 s each on 16 vCPUs (AMD EPYC, AMD EPYC 9755).", "RPBE single point, with a search for lower electronic states, 2 runs (84 to 85 atoms): 187 to 247 s each on 16 vCPUs (AMD EPYC 9755, Intel Xeon).", "HSE06-D3(BJ) single point, with a search for lower electronic states, 2 runs (84 to 85 atoms): 26 to 31 s each on one H100.", "r²SCAN+rVV10 force constants by finite differences in the DFT code, 2 runs (84 to 85 atoms): 1,065 to 1,874 s each on 16 vCPUs (AMD EPYC, Intel Xeon).", "r²SCAN+rVV10 force constants by finite differences in the DFT code (1 atoms): 32 s on 8 vCPUs (AMD EPYC).", "single points of a molecule or a capped cluster in HSE06-D3(BJ), ωB97M-V, r²SCAN+rVV10, in a triple-zeta basis, in the DFT code, 3 runs (1 to 24 atoms): 4 to 87 s each on 8 vCPUs (AMD EPYC, Intel Xeon)."]}